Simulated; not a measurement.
{"formula": "Cu3Zn3Te2O12", "space_group": "I2_13", "property": "refractive index and optical absorption", "method": {"name": "r²SCAN by independent particles, moved to HSE06's gap, without excitons, local fields, phonons or spin–orbit coupling", "program": "dft", "known_error": "We have no test on magnets, and in our tests on 54 other crystals with direct gaps over 1.2 eV, it missed the refractive index measured below the gap by 3% on average."}, "notes": ["The onsets share the error of HSE06's gap. In our tests on nine magnetic oxides of copper, HSE06's gap was always wider than the measured one, by 1.4 eV on average.", "Coordinates of k are in the reciprocal axes of the conventional cell.", "The remaining notes are on the crystal's structure and ground state.", "r²SCAN can choose the wrong magnetic order, or give one to a crystal that really has none."], "caution": "Some of these results are doubtful; see the notes after them.", "structure": {"cell": {"a": 9.592}, "sites": [["Cu", "12b", 0.4686, 0, 0.25], ["Zn", "12b", 0.9653, 0, 0.25], ["Te", "8a", 0.2536, 0.2536, 0.2536], ["O", "24c", 0.1045, 0.3733, 0.8249], ["O", "24c", 0.1091, 0.1319, 0.3291]], "relaxed_in": "r²SCAN", "starting_structure": "a calculated one from the Materials Project"}, "values": {"refractive_index_at_long_wavelengths": 2.04, "electronic_permittivity": 4.17, "refractive_index_at_589_nm": 2.11, "abbe_number": 17, "onset_of_direct_absorption_at_1_per_μm_eV": 3.13, "onset_above_band_gap_eV": 0.22, "onset_of_direct_absorption_at_10_per_μm_eV": 3.64, "direct_absorption_at_589_nm_per_μm": 0, "efficiency_of_an_ideal_solar_cell_0.5_μm_thick_by_direct_absorption_percent": 3.1}, "ground_state": {"method": "r²SCAN", "program": "dft", "energy_above_hull_meV_per_atom": 26, "magnetic_order": "antiferromagnetic", "kind_of_order_is_decided_in_this_method": false}, "notes_on_the_results": {"notes": ["Every transition is moved up by 1.81 eV, which makes the least direct gap 3.08 eV, as in HSE06. The band gap in HSE06 is 2.91 eV, and without phonons nothing is absorbed between the two.", "The transition across r²SCAN's least direct gap, at a point near k = (0.57, 0.43, 0.4), is forbidden or nearly so: its Kane energy 2|p|²/m is under 0.01 eV. No transition at that point up to 3.0 eV higher has a mean Kane energy of 1 eV.", "The polarisations' onsets lie close together: their spread, from where one reaches 1 per μm to where all do, is 0.02 eV.", "Up to 10 eV, the mean ε₂, smoothed by 0.1 eV, has peaks of 1.5 at 3.7 eV and 3.2 at 6.0 eV.", "Sunlight (AM1.5G) offers 2.4 mA/cm² above the band gap of 2.91 eV, of which a film 500 nm thick on a mirror, with no reflection at its front, absorbs 1.3 by direct transitions. With only the radiative loss of a perfect absorber with that gap, a film's efficiency would be 3.1%. That is as uncertain as the absorption near the edge.", "The shift exceeds the gap that it corrects, so the strength of the absorption near the edge is uncertain. Where that absorption is strong, the index is uncertain too, even at long wavelengths. In a magnet one shift for all transitions is crude, and those within an ion's own shell, which colour many such crystals, are missing. Its magnetic order, with its orbitals, has less symmetry than the given structure, and so adds to any difference between polarisations. Domains, or warmth, would average that part out. If p, d or f levels of Te form a band edge, spin–orbit coupling mixes them, which can brighten a weak or forbidden transition, though not one that parity forbids.", "The order of its spins splits polarisations that the given structure makes alike, so the spread of the onsets is unsure, and the birefringence may owe something to that order.", "The remaining notes are on the crystal's structure and ground state.", "The magnetic order is undecided, since the lowest states are too close to rank with confidence.", "The gap depends on the order: in r²SCAN and on the same k-points, another state, with a net moment of 3.0 μB per formula unit, has a gap that is 0.15 eV narrower.", "Without a U, the gap in r²SCAN of a compound with moments on an open d shell can be several times too narrow."]}, "run_times": {"this_property": ["HSE06 single point with band energies (40 atoms, 3×3×3 k-mesh, bands at 6 k-points, spin-polarised): 2.0 min on 32 vCPUs (AMD EPYC).", "r²SCAN single point with independent-particle optics (40 atoms, 5×5×5 k-mesh, 300 bands, k·p interpolation between the k-points, spin-polarised): 2.4 min on 16 vCPUs (AMD EPYC).", "r²SCAN single point with independent-particle optics (40 atoms, 5×5×5 k-mesh, 1 k-point for the optics, 49 empty bands, spin-polarised): 2.6 min on 16 vCPUs (AMD EPYC).", "Together these used 2.4 vCPU-hours."]}}